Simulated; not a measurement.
{"formula": "GaRhSe3", "space_group": "Pnma", "property": "orbital make-up of the electronic states", "method": {"name": "r²SCAN+rVV10, with Löwdin's projections of the states", "program": "our DFT code", "known_error": "In our tests on 61 crystals, our DFT code and VASP agreed within 0.05 eV on a centre and 1 point on a share nine times in ten, but another choice of orbitals often changes a share by 10 to 60% of itself, and typically moves a centre by 0.1 eV, or by 0.3 for an early metal's d and 0.7 for a metal's p."}, "notes": ["Our DFT code projects the states on free atoms' orbitals, made orthogonal by Löwdin's method, and our own script averages over energy, so counts and shares are approximate.", "A shell's centre is the mean energy of the middle 80% of its filled states, over all its element's atoms, and its marks are the means around their 10% and 90% points. Its count includes its share of the bonds, so a formally empty shell has one too.", "Energies are from the valence-band top, and states are counted down to −12 eV, or −17 for Ga 4s, Ga 4p and Se 4p. A shell may have gaps between its marks, so its centre is a mean and needn't be a level. Weight in a distant band can pull a mark far out, and the centre too.", "The shares of the highest filled and the lowest empty state are means over any states that are degenerate with them. Those within 0.3 eV can differ, since a flatter band nearby can outweigh that state.", "The rest of the states lies in shells that aren't named, such as most elements' outer s, or in no orbital, as between the atoms. Most metals' empty p shells aren't projected on, so their neighbours' counts and shares take in part of that weight.", "These states are calculated without spin–orbit coupling, which would split Se 4p.", "The remaining notes are on the crystal's structure and ground state.", "The gap in r²SCAN+rVV10 is typically 20 to 30% too narrow, by our tests."], "values": {"filled_shells": {"Ga 4s": {"electrons_per_atom": 1.1, "centre_eV": -7.14, "lower_mark_eV": -13.7, "upper_mark_eV": -2.6}, "Ga 4p": {"electrons_per_atom": 1.7, "centre_eV": null, "lower_mark_eV": null, "upper_mark_eV": -1.6}, "Rh 4d": {"electrons_per_atom": 8.0, "centre_eV": -2.25, "lower_mark_eV": -4.5, "upper_mark_eV": -0.7}, "Se 4p": {"electrons_per_atom": 4.3, "centre_eV": -2.93, "lower_mark_eV": -5.6, "upper_mark_eV": -0.6}}, "shares_within_0.3_eV_of_the_valence_band_top_percent": {"Se 4p": 66, "Rh 4d": 30, "Ga 4p": 1, "the rest": 2}, "shares_within_0.3_eV_of_the_conduction_band_bottom_percent": {"Rh 4d": 43, "Se 4p": 38, "Ga 4p": 6, "Ga 4s": 4, "the rest": 10}, "shares_of_the_highest_filled_state_percent": {"Rh 4d": 50, "Se 4p": 44, "Ga 4p": 2, "Ga 4s": 1, "the rest": 3}, "shares_of_the_lowest_empty_state_percent": {"Rh 4d": 45, "Se 4p": 36, "Ga 4p": 6, "Ga 4s": 3, "the rest": 11}}, "structure": {"cell": {"a": 10.032, "b": 3.766, "c": 12.448}, "sites": [["Ga", "4c", 0.236, 0.25, 0.2031], ["Rh", "4c", 0.407, 0.25, 0.8916], ["Se", "4c", 0.2617, 0.25, 0.3938], ["Se", "4c", 0.4123, 0.25, 0.6867], ["Se", "4c", 0.4323, 0.25, 0.0902]], "relaxed_in": "r²SCAN+rVV10", "starting_structure": "a calculated one from the Alexandria database"}, "ground_state": {"method": "r²SCAN+rVV10", "program": "our DFT code", "energy_above_hull_meV_per_atom": 9, "magnetic_order": "none"}, "notes_on_the_results": {"notes": ["Part of Ga 4p lies far down, among the s bands, which pull its lower mark down to −13.4 eV, and can pull its centre too, which comes out at −6.15 eV, so neither is given as a value."]}, "run_times": {"this_property": ["Our DFT code, r²SCAN+rVV10 single point with density of states (20 atoms, 63 k-points, 450-point k-mesh for the density of states): 41 s on 16 vCPUs (AMD EPYC)."]}}